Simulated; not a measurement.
{"series": "Core levels of the products of the adsorption of HCOOH on monoclinic HfO₂(-111)", "what_changes": "how the surface is ended", "about": "These values are gathered from the members' own records, and the series may have further members that aren't given here. A pair of members is compared in the methods that have both. The methods disagree on it if two put it in opposite orders, each by more than any stated margin, and it's otherwise too close to tell if one is within that margin. Signs are counted likewise. A percentage is null where the mean size is within the margin. Agreement between methods doesn't show that they're right.", "quantities": [{"quantity": "O 1s binding energy from the clean face's vacuum level, in eV", "methods_and_checks": ["Plane-wave PAW DFT in VASP 6.6.1, as the difference of total energies with and without a core hole, corrected on a surface for the hole's periodic images. Each functional takes the same structure, which r²SCAN+rVV10 in our DFT code relaxed, mostly from a learned potential's proposal. Each element's binding energies are tied to one measured line, so the functionals' agreement on their size shows little, and it's their changes between members that test them. The runs have a frozen core, and on our test molecules r²SCAN's 2p shifts of Al, Si, P and S were on average 6 to 7% larger than all-electron PySCF's, by up to 0.6 eV, and some metals' were off by as large a share or more. A small shift whose initial- and final-state parts nearly cancel can be off by a larger one. A member with unlike atoms of an element gives the sort that its note names. Unless the quantity names an element, that atom can be of another element from one member to the next, as the one that binds comes first. Outside metals each face has its own zero, its vacuum level, so a change of binding energy between faces includes that of their potentials, and spectra wouldn't show it as it stands. Members can differ in their site and coverage, and their own records have the known errors."], "members": [{"member": "bare monoclinic HfO₂(-111)", "note": "1s of O in CHO2, bonded to C, and to Hf of the surface; its sort is unchecked against measurements", "r²SCAN": 537.72, "HSE06": 537.7, "PBEsol": 537.76}, {"member": "hydroxylated monoclinic HfO₂(-111), with 2.3 terminal OH and 2.3 bridging OH per nm²", "note": "1s of O in CHO2, bonded to C, and to Hf of the surface; its sort is unchecked against measurements", "r²SCAN": 537.49, "HSE06": 537.46, "PBEsol": 537.5}, {"member": "hydroxylated monoclinic HfO₂(-111), with 2.3 terminal OH, 2.3 bridging OH and 2.3 H₂O per nm²", "note": "1s of O in CHO2, bonded to C, and to Hf of the surface; its sort is unchecked against measurements", "r²SCAN": 536.94, "HSE06": 536.89, "PBEsol": 537.0}], "agreement": {"margin": 0.1, "all methods": {"on_each_member's_sign": {"agree": 3, "disagree": 0}, "on_each_pair's_order": {"agree": 3, "disagree": 0}}, "HSE06 against r²SCAN": {"on_each_member's_sign": {"agree": 3, "disagree": 0}, "on_each_pair's_order": {"agree": 3, "disagree": 0}, "mean_difference": -0.0333, "mean_absolute_difference_as_percent_of_the_mean_size": 0.0, "mean_absolute_difference_in_changes_between_members_as_percent_of_their_mean_size": 3.8}, "PBEsol against r²SCAN": {"on_each_member's_sign": {"agree": 3, "disagree": 0}, "on_each_pair's_order": {"agree": 3, "disagree": 0}, "mean_difference": 0.0367, "mean_absolute_difference_as_percent_of_the_mean_size": 0.0, "mean_absolute_difference_in_changes_between_members_as_percent_of_their_mean_size": 6.4}}}, {"quantity": "shift from free HCOOH's O bonded to C, in eV", "methods_and_checks": ["Plane-wave PAW DFT in VASP 6.6.1, as the difference of total energies with and without a core hole, corrected on a surface for the hole's periodic images. Each functional takes the same structure, which r²SCAN+rVV10 in our DFT code relaxed, mostly from a learned potential's proposal. Each element's binding energies are tied to one measured line, so the functionals' agreement on their size shows little, and it's their changes between members that test them. The runs have a frozen core, and on our test molecules r²SCAN's 2p shifts of Al, Si, P and S were on average 6 to 7% larger than all-electron PySCF's, by up to 0.6 eV, and some metals' were off by as large a share or more. A small shift whose initial- and final-state parts nearly cancel can be off by a larger one. A member with unlike atoms of an element gives the sort that its note names. Unless the quantity names an element, that atom can be of another element from one member to the next, as the one that binds comes first. Outside metals each face has its own zero, its vacuum level, so a change of binding energy between faces includes that of their potentials, and spectra wouldn't show it as it stands. Members can differ in their site and coverage, and their own records have the known errors."], "members": [{"member": "bare monoclinic HfO₂(-111)", "note": "1s of O in CHO2, bonded to C, and to Hf of the surface; counted from free HCOOH's O bonded to C; its sort is unchecked against measurements", "r²SCAN": -1.16, "HSE06": -1.18, "PBEsol": -1.21}, {"member": "hydroxylated monoclinic HfO₂(-111), with 2.3 terminal OH and 2.3 bridging OH per nm²", "note": "1s of O in CHO2, bonded to C, and to Hf of the surface; counted from free HCOOH's O bonded to C; its sort is unchecked against measurements", "r²SCAN": -1.39, "HSE06": -1.41, "PBEsol": -1.46}, {"member": "hydroxylated monoclinic HfO₂(-111), with 2.3 terminal OH, 2.3 bridging OH and 2.3 H₂O per nm²", "note": "1s of O in CHO2, bonded to C, and to Hf of the surface; counted from free HCOOH's O bonded to C; its sort is unchecked against measurements", "r²SCAN": -1.94, "HSE06": -1.98, "PBEsol": -1.96}], "agreement": {"margin": 0.1, "all methods": {"on_each_member's_sign": {"agree": 3, "disagree": 0}, "on_each_pair's_order": {"agree": 3, "disagree": 0}}, "HSE06 against r²SCAN": {"on_each_member's_sign": {"agree": 3, "disagree": 0}, "on_each_pair's_order": {"agree": 3, "disagree": 0}, "mean_difference": -0.0267, "mean_absolute_difference_as_percent_of_the_mean_size": 1.8, "mean_absolute_difference_in_changes_between_members_as_percent_of_their_mean_size": 2.6}, "PBEsol against r²SCAN": {"on_each_member's_sign": {"agree": 3, "disagree": 0}, "on_each_pair's_order": {"agree": 3, "disagree": 0}, "mean_difference": -0.0467, "mean_absolute_difference_as_percent_of_the_mean_size": 3.1, "mean_absolute_difference_in_changes_between_members_as_percent_of_their_mean_size": 6.4}}}, {"quantity": "C 1s binding energy from the clean face's vacuum level, in eV", "methods_and_checks": ["Plane-wave PAW DFT in VASP 6.6.1, as the difference of total energies with and without a core hole, corrected on a surface for the hole's periodic images. Each functional takes the same structure, which r²SCAN+rVV10 in our DFT code relaxed, mostly from a learned potential's proposal. Each element's binding energies are tied to one measured line, so the functionals' agreement on their size shows little, and it's their changes between members that test them. The runs have a frozen core, and on our test molecules r²SCAN's 2p shifts of Al, Si, P and S were on average 6 to 7% larger than all-electron PySCF's, by up to 0.6 eV, and some metals' were off by as large a share or more. A small shift whose initial- and final-state parts nearly cancel can be off by a larger one. A member with unlike atoms of an element gives the sort that its note names. Unless the quantity names an element, that atom can be of another element from one member to the next, as the one that binds comes first. Outside metals each face has its own zero, its vacuum level, so a change of binding energy between faces includes that of their potentials, and spectra wouldn't show it as it stands. Members can differ in their site and coverage, and their own records have the known errors."], "members": [{"member": "bare monoclinic HfO₂(-111)", "note": "1s of C in CHO2, bonded to H and 2 O; its own record has a doubt; its sort is unchecked against measurements. Its energy was slow to settle, probably as electrons drifted into a level that the hole pulls down, so every functional's value may include some or all of that transfer.", "r²SCAN": 294.15, "HSE06": 294.48, "PBEsol": 293.93}, {"member": "hydroxylated monoclinic HfO₂(-111), with 2.3 terminal OH and 2.3 bridging OH per nm²", "note": "1s of C in CHO2, bonded to H and 2 O; its own record has a doubt; its sort is unchecked against measurements. Its energy was slow to settle, probably as electrons drifted into a level that the hole pulls down, so every functional's value may include some or all of that transfer.", "r²SCAN": 293.92, "HSE06": 294.25, "PBEsol": 293.68}, {"member": "hydroxylated monoclinic HfO₂(-111), with 2.3 terminal OH, 2.3 bridging OH and 2.3 H₂O per nm²", "note": "1s of C in CHO2, bonded to H and 2 O; its own record has a doubt; its sort is unchecked against measurements. Its energy was slow to settle, probably as electrons drifted into a level that the hole pulls down, so every functional's value may include some or all of that transfer.", "r²SCAN": 293.52, "HSE06": 293.81, "PBEsol": 293.34}], "agreement": {"margin": 0.1, "all methods": {"on_each_member's_sign": {"agree": 3, "disagree": 0}, "on_each_pair's_order": {"agree": 3, "disagree": 0}}, "HSE06 against r²SCAN": {"on_each_member's_sign": {"agree": 3, "disagree": 0}, "on_each_pair's_order": {"agree": 3, "disagree": 0}, "mean_difference": 0.317, "mean_absolute_difference_as_percent_of_the_mean_size": 0.1, "mean_absolute_difference_in_changes_between_members_as_percent_of_their_mean_size": 6.3}, "PBEsol against r²SCAN": {"on_each_member's_sign": {"agree": 3, "disagree": 0}, "on_each_pair's_order": {"agree": 3, "disagree": 0}, "mean_difference": -0.213, "mean_absolute_difference_as_percent_of_the_mean_size": 0.1, "mean_absolute_difference_in_changes_between_members_as_percent_of_their_mean_size": 9.5}}}, {"quantity": "shift from free HCOOH's C bonded to H and 2 O, in eV", "methods_and_checks": ["Plane-wave PAW DFT in VASP 6.6.1, as the difference of total energies with and without a core hole, corrected on a surface for the hole's periodic images. Each functional takes the same structure, which r²SCAN+rVV10 in our DFT code relaxed, mostly from a learned potential's proposal. Each element's binding energies are tied to one measured line, so the functionals' agreement on their size shows little, and it's their changes between members that test them. The runs have a frozen core, and on our test molecules r²SCAN's 2p shifts of Al, Si, P and S were on average 6 to 7% larger than all-electron PySCF's, by up to 0.6 eV, and some metals' were off by as large a share or more. A small shift whose initial- and final-state parts nearly cancel can be off by a larger one. A member with unlike atoms of an element gives the sort that its note names. Unless the quantity names an element, that atom can be of another element from one member to the next, as the one that binds comes first. Outside metals each face has its own zero, its vacuum level, so a change of binding energy between faces includes that of their potentials, and spectra wouldn't show it as it stands. Members can differ in their site and coverage, and their own records have the known errors."], "members": [{"member": "bare monoclinic HfO₂(-111)", "note": "1s of C in CHO2, bonded to H and 2 O; counted from free HCOOH's C bonded to H and 2 O; its own record has a doubt; its sort is unchecked against measurements. Its energy was slow to settle, probably as electrons drifted into a level that the hole pulls down, so every functional's value may include some or all of that transfer.", "r²SCAN": -1.58, "HSE06": -1.43, "PBEsol": -1.66}, {"member": "hydroxylated monoclinic HfO₂(-111), with 2.3 terminal OH and 2.3 bridging OH per nm²", "note": "1s of C in CHO2, bonded to H and 2 O; counted from free HCOOH's C bonded to H and 2 O; its own record has a doubt; its sort is unchecked against measurements. Its energy was slow to settle, probably as electrons drifted into a level that the hole pulls down, so every functional's value may include some or all of that transfer.", "r²SCAN": -1.8, "HSE06": -1.66, "PBEsol": -1.91}, {"member": "hydroxylated monoclinic HfO₂(-111), with 2.3 terminal OH, 2.3 bridging OH and 2.3 H₂O per nm²", "note": "1s of C in CHO2, bonded to H and 2 O; counted from free HCOOH's C bonded to H and 2 O; its own record has a doubt; its sort is unchecked against measurements. Its energy was slow to settle, probably as electrons drifted into a level that the hole pulls down, so every functional's value may include some or all of that transfer.", "r²SCAN": -2.21, "HSE06": -2.11, "PBEsol": -2.25}], "agreement": {"margin": 0.1, "all methods": {"on_each_member's_sign": {"agree": 3, "disagree": 0}, "on_each_pair's_order": {"agree": 3, "disagree": 0}}, "HSE06 against r²SCAN": {"on_each_member's_sign": {"agree": 3, "disagree": 0}, "on_each_pair's_order": {"agree": 3, "disagree": 0}, "mean_difference": 0.13, "mean_absolute_difference_as_percent_of_the_mean_size": 7.0, "mean_absolute_difference_in_changes_between_members_as_percent_of_their_mean_size": 7.9}, "PBEsol against r²SCAN": {"on_each_member's_sign": {"agree": 3, "disagree": 0}, "on_each_pair's_order": {"agree": 3, "disagree": 0}, "mean_difference": -0.0767, "mean_absolute_difference_as_percent_of_the_mean_size": 4.1, "mean_absolute_difference_in_changes_between_members_as_percent_of_their_mean_size": 11.1}}}, {"quantity": "shift from the substrate's own line, of a surface atom that the species has changed, in eV", "methods_and_checks": ["Plane-wave PAW DFT in VASP 6.6.1, as the difference of total energies with and without a core hole, corrected on a surface for the hole's periodic images. Each functional takes the same structure, which r²SCAN+rVV10 in our DFT code relaxed, mostly from a learned potential's proposal. Each element's binding energies are tied to one measured line, so the functionals' agreement on their size shows little, and it's their changes between members that test them. The runs have a frozen core, and on our test molecules r²SCAN's 2p shifts of Al, Si, P and S were on average 6 to 7% larger than all-electron PySCF's, by up to 0.6 eV, and some metals' were off by as large a share or more. A small shift whose initial- and final-state parts nearly cancel can be off by a larger one. A member with unlike atoms of an element gives the sort that its note names. Unless the quantity names an element, that atom can be of another element from one member to the next, as the one that binds comes first. Outside metals each face has its own zero, its vacuum level, so a change of binding energy between faces includes that of their potentials, and spectra wouldn't show it as it stands. Members can differ in their site and coverage, and their own records have the known errors."], "members": [{"member": "bare monoclinic HfO₂(-111)", "note": "4f7/2 of surface Hf bonded to 6 O, and to O of the species; its sort is unchecked against measurements", "r²SCAN": 0.1, "HSE06": 0.12, "PBEsol": 0.1}, {"member": "hydroxylated monoclinic HfO₂(-111), with 2.3 terminal OH and 2.3 bridging OH per nm²", "note": "4f7/2 of surface Hf bonded to 6 O, and to O of the species; its sort is unchecked against measurements", "r²SCAN": 0.16, "HSE06": 0.17, "PBEsol": 0.15}, {"member": "hydroxylated monoclinic HfO₂(-111), with 2.3 terminal OH, 2.3 bridging OH and 2.3 H₂O per nm²", "note": "4f7/2 of surface Hf bonded to 6 O, and to O of the species; its sort is unchecked against measurements", "r²SCAN": 0.24, "HSE06": 0.26, "PBEsol": 0.23}], "agreement": {"margin": 0.1, "all methods": {"on_each_member's_sign": {"agree": 2, "disagree": 0, "too_close_to_tell": 1}, "on_each_pair's_order": {"agree": 1, "disagree": 0, "too_close_to_tell": 2}}, "HSE06 against r²SCAN": {"on_each_member's_sign": {"agree": 2, "disagree": 0, "too_close_to_tell": 1}, "on_each_pair's_order": {"agree": 1, "disagree": 0, "too_close_to_tell": 2}, "mean_difference": 0.0167, "mean_absolute_difference_as_percent_of_the_mean_size": 10.0, "mean_absolute_difference_in_changes_between_members_as_percent_of_their_mean_size": null}, "PBEsol against r²SCAN": {"on_each_member's_sign": {"agree": 2, "disagree": 0, "too_close_to_tell": 1}, "on_each_pair's_order": {"agree": 1, "disagree": 0, "too_close_to_tell": 2}, "mean_difference": -0.00667, "mean_absolute_difference_as_percent_of_the_mean_size": 4.0, "mean_absolute_difference_in_changes_between_members_as_percent_of_their_mean_size": null}}}]}